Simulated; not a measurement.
{"formula": "Sr3LaY3Te8", "space_group": "R-3m", "property": "plasma frequency and Fermi velocity", "method": {"name": "r²SCAN+rVV10", "program": "The DFT code and BoltzTraP2 26.3.1", "known_error": "In our tests on 28 metals, its plasma frequencies missed the measured ones by 13% in the median and were mostly too high, most of all in the magnets Fe and FeSn, at 1.7 and 2.6 times the measured."}, "notes": ["BoltzTraP2 interpolated the bands from 138 irreducible k-points. The sums over the Fermi surface are at 300 K, without spin–orbit coupling. The plasma frequency is Drude's, unscreened. All electrons are taken to have one mean free path λ, which isn't calculated. Correlations that make electrons heavier are left out."], "values": {"plasma_frequency_eV": 2.92, "rms_fermi_velocity_1e5_m_per_s": 6.12, "resistivity_times_mean_free_path_1e-16_ohm_m2": 36.0, "lowest_plasma_frequency_eV": 2.63, "highest_plasma_frequency_eV": 3.05, "resistivity_times_mean_free_path_along_best_axis_1e-16_ohm_m2": 34.0, "resistivity_times_mean_free_path_along_worst_axis_1e-16_ohm_m2": 41.0}, "structure": {"cell": {"a": 8.9, "c": 22.595}, "sites": [["Sr", "9d", 0.5, 0, 0.5], ["La", "3a", 0, 0, 0], ["Y", "9e", 0.5, 0, 0], ["Te", "6c", 0, 0, 0.256], ["Te", "18h", 0.1587, 0.8413, 0.5867]], "relaxed_in": "r²SCAN+rVV10", "starting_structure": "a calculated one from the Alexandria database"}, "ground_state": {"method": "r²SCAN+rVV10", "program": "dft", "energy_above_hull_meV_per_atom": 41, "magnetic_order": "none"}, "notes_on_the_results": {"notes": ["The plasma frequency is 3.05 eV in the ab plane and 2.63 along c, with a root mean square of 2.92. On their own k-mesh, these sums have 0.30 states per eV and atom at the Fermi level.", "The resistivity times λ is 34.0 × 10⁻¹⁶ Ω m² in the ab plane and 41.0 along c, with a harmonic mean of 36.0.", "The remaining notes are on the crystal's structure and ground state.", "The ground state's Fermi level lies about 0.8 eV above a gap of about 1.1 eV, with 2 electrons between them for every 15 atoms."]}, "run_times": {"this_property": ["r²SCAN+rVV10 single point with band energies, 5 runs (15 atoms, 108 k-points): from 14 s (bands at 24 k-points) to 53 s (bands at 320 k-points) on 16 vCPUs, summing to 2.5 min.", "BoltzTraP2, band interpolation and Boltzmann transport, 3 runs (15 atoms, 4 bands): from 2 s (24 irreducible k-points) to 3 s (138 irreducible k-points) on 4 vCPUs (AMD EPYC), summing to 7 s.", "Together these used 41 vCPU-minutes."]}}